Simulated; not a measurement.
{"formula": "V2MnNi9", "space_group": "P4/mmm", "property": "magnetic ground state among collinear orders", "method": {"name": "r²SCAN", "program": "dft", "known_error": "On metals of V to Ni other than oxides and halides in our tests, it told rightly whether a magnet has a net moment or is an antiferromagnet in 82 of 96, made strong magnets' net moments 14% too large on average, and gave moments to 13 of 22 that have no magnetic order. Its competing phases and elements may have used any of our builds. Put on one zero, their energies agreed within 0.13 meV per atom in nine of ten, but about one magnetic run in fifty ended in another state."}, "notes": ["The moments are spins alone, and a site's is that within a sphere whose radius is about 0.4 of its atom's shortest bond.", "A label such as Ni1 counts that element's sites, in the structure's order.", "The polarisation is averaged over about 0.1 eV.", "Moments that are too large can reverse the polarisation's sign, as they do in iron.", "In our tests r²SCAN made most magnetic metals' net moments too large, a few by over half. A weak moment can be several times too large, and even a large one may not be real."], "caution": "Some of these results are doubtful; see the notes after them.", "structure": {"cell": {"a": 3.527, "c": 10.597}, "sites": [["V", "2g", 0, 0, 0.3293], ["Mn", "1a", 0, 0, 0], ["Ni", "1c", 0.5, 0.5, 0], ["Ni", "2e", 0, 0.5, 0.5], ["Ni", "2h", 0.5, 0.5, 0.3376], ["Ni", "4i", 0, 0.5, 0.1734]], "relaxed_in": "r²SCAN", "starting_structure": "a calculated one from the Alexandria database"}, "values": {"magnetic_order": "ferromagnetic", "kind_of_order_is_decided_in_this_method": false, "net_moment_μB_per_formula_unit": 5.25, "magnetisation_T": 0.46, "site_moments_μB": {"V": 0.23, "Mn": 3.76, "Ni1": 0.46, "Ni2": -0.07, "Ni4": 0.19}, "spin_polarisation_at_fermi_level_percent": 63, "list_of_orders": [{"order": "parallel spins", "energy_meV_per_magnetic_atom": 0}, {"order": "spins opposed in none of the Mn–Mn pairs at 3.53 Å, none at 4.99 Å and all at 10.60 Å", "energy_meV_per_magnetic_atom": 1.4}, {"order": "spins opposed in 1/4 of the Mn–Mn pairs at 3.53 Å, half at 4.99 Å and none at 10.60 Å", "energy_meV_per_magnetic_atom": 46}, {"order": "spins opposed in half of the Mn–Mn pairs at 3.53 Å, half at 4.99 Å and all at 10.60 Å", "energy_meV_per_magnetic_atom": 76}, {"order": "spins opposed in all of the Mn–Mn pairs at 3.53 Å, none at 4.99 Å and none at 10.60 Å", "energy_meV_per_magnetic_atom": 125}]}, "ground_state": {"method": "r²SCAN", "program": "dft", "energy_above_hull_meV_per_atom": 21}, "notes_on_the_results": {"notes": ["By their coarse meshes of k-points, the list's energies can be several meV off.", "The magnetic order is undecided, since the lowest states are too close to rank with confidence. One of them has opposed spins and no net moment, and the values are for another.", "This is the lowest state found from nine collinear starts. The list's distances and energies, per Mn, are from rougher runs with fewer k-points, on the structure relaxed from parallel spins. With the full k-points, and relaxed only where that promised a gain, the best other state lies 0.3 meV per Mn higher. The list leaves out further states, from +96 up."]}}